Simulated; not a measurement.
{"series": "A film of a polar (Pca2₁) fluorite-type crystal (001), 8 cation planes thick, at the polar bulk's lattice, between N-ended TiN(111) electrodes", "what_changes": "the film", "about": "These values are gathered from the members' own records, and the series may have further members that aren't given here. A pair of members is compared in the methods that have both. The methods disagree on it if two put it in opposite orders, each by more than any stated margin, and it's otherwise too close to tell if one is within that margin. Signs are counted likewise. A percentage is null where the mean size is within the margin. Agreement between methods doesn't show that they're right.", "quantities": [{"quantity": "the electron barrier at the top electrode, with the polarisation pointing towards it, with HSE06's band edges, in eV", "methods_and_checks": ["Each is a shorted, periodic stack at 0 K, relaxed in r²SCAN+rVV10 in VASP from one domain, with interfaces that the learned potential PET-MAD proposed. The other methods are single points on that structure. The electrodes are strained onto the film, by amounts and in cells that can differ between members. An alloy is one ordered arrangement. A stack with an electrode of pure Fe, Co or Ni has collinear spin, and any other has no spin, even if it's magnetic. A barrier is the distance from the Fermi level to the film's band edge, extrapolated to its outermost cations along the straight line of the electrostatic potential at its middle's atoms, whose slope is the field. In a polar (001) fluorite that line is fitted with a tail from each face, which falls to 31% a plane, so its field is the one that the middle would have without the faces' distortions. The values with HSE06's edges are r²SCAN+rVV10's, moved by HSE06's shift of the edge in the film's bulk, so for one bulk their changes are r²SCAN+rVV10's own. These ideal interfaces miss our marks against measured ones, which are rough, oxidised and full of defects. Our 52 barriers with HSE06's edges are a mean of 0.6 eV (28%) off, counting three that we couldn't calculate as wholly wrong, and their changes between electrodes 0.47 eV (94%), with 71% of signs right. In GaN the Fermi level always came out too near the valence band, by up to 1.2 eV. In our own tests, HSE06 in the whole stack differed from its edges alone by a mean of 0.15 eV, and by up to 0.7 (25%). An electrode twice as thick moved two stacks' barriers by up to 0.07 eV (3%), and Quantum ESPRESSO matched VASP's PBEsol barriers to a mean of 0.01 eV (under 1%). Faces of nearly the same energy can have very different barriers, and the search can miss a lower one. Between HfO₂, Hf₀.₅Zr₀.₅O₂ and ZrO₂ on one electrode, beyond the usual shift between those films, 30% of the barriers differed by over 0.25 eV (14% of their mean), and the worst by 2.5 eV, which can reverse the change on switching. So such a difference may come from the face that was found, and not from the film or electrode."], "members": [{"member": "HfO₂", "note": "Its cell has 79 Å², with an electrode strained by up to 1%. The film is reconstructed at both faces, which can move a barrier by several tenths of an eV. It has doubts on a distorted electrode.", "HSE06's edges on r²SCAN+rVV10's line-up": 5.23}, {"member": "Hf₀.₅Zr₀.₅O₂", "note": "Its cell has 79 Å², with an electrode strained by up to 1%. The film is reconstructed at the face that the polarisation points towards, which can move a barrier by several tenths of an eV. It has doubts on a distorted electrode.", "HSE06's edges on r²SCAN+rVV10's line-up": 4.68}, {"member": "ZrO₂", "note": "Its cell has 80 Å², with an electrode strained by up to 2%. The film is reconstructed at the face that the polarisation points towards, which can move a barrier by several tenths of an eV. It has doubts on a distorted electrode.", "HSE06's edges on r²SCAN+rVV10's line-up": 4.39}]}, {"quantity": "the electron barrier at the top electrode, with the polarisation pointing towards it, in eV", "methods_and_checks": ["Each is a shorted, periodic stack at 0 K, relaxed in r²SCAN+rVV10 in VASP from one domain, with interfaces that the learned potential PET-MAD proposed. The other methods are single points on that structure. The electrodes are strained onto the film, by amounts and in cells that can differ between members. An alloy is one ordered arrangement. A stack with an electrode of pure Fe, Co or Ni has collinear spin, and any other has no spin, even if it's magnetic. A barrier is the distance from the Fermi level to the film's band edge, extrapolated to its outermost cations along the straight line of the electrostatic potential at its middle's atoms, whose slope is the field. In a polar (001) fluorite that line is fitted with a tail from each face, which falls to 31% a plane, so its field is the one that the middle would have without the faces' distortions. These ideal interfaces miss our marks against measured ones, which are rough, oxidised and full of defects. Our 52 barriers with HSE06's edges are a mean of 0.6 eV (28%) off, counting three that we couldn't calculate as wholly wrong, and their changes between electrodes 0.47 eV (94%), with 71% of signs right. In GaN the Fermi level always came out too near the valence band, by up to 1.2 eV. In our own tests, HSE06 in the whole stack differed from its edges alone by a mean of 0.15 eV, and by up to 0.7 (25%). An electrode twice as thick moved two stacks' barriers by up to 0.07 eV (3%), and Quantum ESPRESSO matched VASP's PBEsol barriers to a mean of 0.01 eV (under 1%). Faces of nearly the same energy can have very different barriers, and the search can miss a lower one. Between HfO₂, Hf₀.₅Zr₀.₅O₂ and ZrO₂ on one electrode, beyond the usual shift between those films, 30% of the barriers differed by over 0.25 eV (14% of their mean), and the worst by 2.5 eV, which can reverse the change on switching. So such a difference may come from the face that was found, and not from the film or electrode."], "members": [{"member": "HfO₂", "note": "Its cell has 79 Å², with an electrode strained by up to 1%. The film is reconstructed at both faces, which can move a barrier by several tenths of an eV. It has doubts on a distorted electrode.", "r²SCAN+rVV10": 4.81, "PBEsol": 4.38, "LDA": 4.29, "RPBE": 4.53, "TASK": 5.49}, {"member": "Hf₀.₅Zr₀.₅O₂", "note": "Its cell has 79 Å², with an electrode strained by up to 1%. The film is reconstructed at the face that the polarisation points towards, which can move a barrier by several tenths of an eV. It has doubts on a distorted electrode.", "r²SCAN+rVV10": 4.26, "PBEsol": 3.85, "LDA": 3.81, "RPBE": 3.92, "TASK": 4.78}, {"member": "ZrO₂", "note": "Its cell has 80 Å², with an electrode strained by up to 2%. The film is reconstructed at the face that the polarisation points towards, which can move a barrier by several tenths of an eV. It has doubts on a distorted electrode.", "r²SCAN+rVV10": 3.98, "PBEsol": 3.59, "LDA": 3.57, "RPBE": 3.64, "TASK": 4.46}], "agreement": {"margin": 0.05, "all methods": {"on_each_member's_sign": {"agree": 3, "disagree": 0}, "on_each_pair's_order": {"agree": 3, "disagree": 0}}, "PBEsol against r²SCAN+rVV10": {"on_each_member's_sign": {"agree": 3, "disagree": 0}, "on_each_pair's_order": {"agree": 3, "disagree": 0}, "mean_difference": -0.41, "mean_absolute_difference_as_percent_of_the_mean_size": 9.4, "mean_absolute_difference_in_changes_between_members_as_percent_of_their_mean_size": 4.8}, "LDA against r²SCAN+rVV10": {"on_each_member's_sign": {"agree": 3, "disagree": 0}, "on_each_pair's_order": {"agree": 3, "disagree": 0}, "mean_difference": -0.46, "mean_absolute_difference_as_percent_of_the_mean_size": 10.6, "mean_absolute_difference_in_changes_between_members_as_percent_of_their_mean_size": 13.3}, "RPBE against r²SCAN+rVV10": {"on_each_member's_sign": {"agree": 3, "disagree": 0}, "on_each_pair's_order": {"agree": 3, "disagree": 0}, "mean_difference": -0.32, "mean_absolute_difference_as_percent_of_the_mean_size": 7.4, "mean_absolute_difference_in_changes_between_members_as_percent_of_their_mean_size": 7.2}, "TASK against r²SCAN+rVV10": {"on_each_member's_sign": {"agree": 3, "disagree": 0}, "on_each_pair's_order": {"agree": 3, "disagree": 0}, "mean_difference": 0.56, "mean_absolute_difference_as_percent_of_the_mean_size": 12.9, "mean_absolute_difference_in_changes_between_members_as_percent_of_their_mean_size": 24.1}}}, {"quantity": "the electron barrier at the top electrode, with the polarisation pointing away from it, with HSE06's band edges, in eV", "methods_and_checks": ["Each is a shorted, periodic stack at 0 K, relaxed in r²SCAN+rVV10 in VASP from one domain, with interfaces that the learned potential PET-MAD proposed. The other methods are single points on that structure. The electrodes are strained onto the film, by amounts and in cells that can differ between members. An alloy is one ordered arrangement. A stack with an electrode of pure Fe, Co or Ni has collinear spin, and any other has no spin, even if it's magnetic. A barrier is the distance from the Fermi level to the film's band edge, extrapolated to its outermost cations along the straight line of the electrostatic potential at its middle's atoms, whose slope is the field. In a polar (001) fluorite that line is fitted with a tail from each face, which falls to 31% a plane, so its field is the one that the middle would have without the faces' distortions. The values with HSE06's edges are r²SCAN+rVV10's, moved by HSE06's shift of the edge in the film's bulk, so for one bulk their changes are r²SCAN+rVV10's own. These ideal interfaces miss our marks against measured ones, which are rough, oxidised and full of defects. Our 52 barriers with HSE06's edges are a mean of 0.6 eV (28%) off, counting three that we couldn't calculate as wholly wrong, and their changes between electrodes 0.47 eV (94%), with 71% of signs right. In GaN the Fermi level always came out too near the valence band, by up to 1.2 eV. In our own tests, HSE06 in the whole stack differed from its edges alone by a mean of 0.15 eV, and by up to 0.7 (25%). An electrode twice as thick moved two stacks' barriers by up to 0.07 eV (3%), and Quantum ESPRESSO matched VASP's PBEsol barriers to a mean of 0.01 eV (under 1%). Faces of nearly the same energy can have very different barriers, and the search can miss a lower one. Between HfO₂, Hf₀.₅Zr₀.₅O₂ and ZrO₂ on one electrode, beyond the usual shift between those films, 30% of the barriers differed by over 0.25 eV (14% of their mean), and the worst by 2.5 eV, which can reverse the change on switching. So such a difference may come from the face that was found, and not from the film or electrode."], "members": [{"member": "HfO₂", "note": "Its cell has 79 Å², with an electrode strained by up to 1%. The film is reconstructed at both faces, which can move a barrier by several tenths of an eV. It has doubts on a distorted electrode.", "HSE06's edges on r²SCAN+rVV10's line-up": 3.34}, {"member": "Hf₀.₅Zr₀.₅O₂", "note": "Its cell has 79 Å², with an electrode strained by up to 1%. The film is reconstructed at the face that the polarisation points towards, which can move a barrier by several tenths of an eV. It has doubts on a distorted electrode.", "HSE06's edges on r²SCAN+rVV10's line-up": 3.17}, {"member": "ZrO₂", "note": "Its cell has 80 Å², with an electrode strained by up to 2%. The film is reconstructed at the face that the polarisation points towards, which can move a barrier by several tenths of an eV. It has doubts on a distorted electrode.", "HSE06's edges on r²SCAN+rVV10's line-up": 2.8}]}, {"quantity": "the electron barrier at the top electrode, with the polarisation pointing away from it, in eV", "methods_and_checks": ["Each is a shorted, periodic stack at 0 K, relaxed in r²SCAN+rVV10 in VASP from one domain, with interfaces that the learned potential PET-MAD proposed. The other methods are single points on that structure. The electrodes are strained onto the film, by amounts and in cells that can differ between members. An alloy is one ordered arrangement. A stack with an electrode of pure Fe, Co or Ni has collinear spin, and any other has no spin, even if it's magnetic. A barrier is the distance from the Fermi level to the film's band edge, extrapolated to its outermost cations along the straight line of the electrostatic potential at its middle's atoms, whose slope is the field. In a polar (001) fluorite that line is fitted with a tail from each face, which falls to 31% a plane, so its field is the one that the middle would have without the faces' distortions. These ideal interfaces miss our marks against measured ones, which are rough, oxidised and full of defects. Our 52 barriers with HSE06's edges are a mean of 0.6 eV (28%) off, counting three that we couldn't calculate as wholly wrong, and their changes between electrodes 0.47 eV (94%), with 71% of signs right. In GaN the Fermi level always came out too near the valence band, by up to 1.2 eV. In our own tests, HSE06 in the whole stack differed from its edges alone by a mean of 0.15 eV, and by up to 0.7 (25%). An electrode twice as thick moved two stacks' barriers by up to 0.07 eV (3%), and Quantum ESPRESSO matched VASP's PBEsol barriers to a mean of 0.01 eV (under 1%). Faces of nearly the same energy can have very different barriers, and the search can miss a lower one. Between HfO₂, Hf₀.₅Zr₀.₅O₂ and ZrO₂ on one electrode, beyond the usual shift between those films, 30% of the barriers differed by over 0.25 eV (14% of their mean), and the worst by 2.5 eV, which can reverse the change on switching. So such a difference may come from the face that was found, and not from the film or electrode."], "members": [{"member": "HfO₂", "note": "Its cell has 79 Å², with an electrode strained by up to 1%. The film is reconstructed at both faces, which can move a barrier by several tenths of an eV. It has doubts on a distorted electrode.", "r²SCAN+rVV10": 2.91, "PBEsol": 2.61, "LDA": 2.53, "RPBE": 2.7, "TASK": 3.45}, {"member": "Hf₀.₅Zr₀.₅O₂", "note": "Its cell has 79 Å², with an electrode strained by up to 1%. The film is reconstructed at the face that the polarisation points towards, which can move a barrier by several tenths of an eV. It has doubts on a distorted electrode.", "r²SCAN+rVV10": 2.75, "PBEsol": 2.41, "LDA": 2.38, "RPBE": 2.46, "TASK": 3.18}, {"member": "ZrO₂", "note": "Its cell has 80 Å², with an electrode strained by up to 2%. The film is reconstructed at the face that the polarisation points towards, which can move a barrier by several tenths of an eV. It has doubts on a distorted electrode.", "r²SCAN+rVV10": 2.39, "PBEsol": 2.07, "LDA": 2.04, "RPBE": 2.09, "TASK": 2.76}], "agreement": {"margin": 0.05, "all methods": {"on_each_member's_sign": {"agree": 3, "disagree": 0}, "on_each_pair's_order": {"agree": 3, "disagree": 0}}, "PBEsol against r²SCAN+rVV10": {"on_each_member's_sign": {"agree": 3, "disagree": 0}, "on_each_pair's_order": {"agree": 3, "disagree": 0}, "mean_difference": -0.32, "mean_absolute_difference_as_percent_of_the_mean_size": 11.9, "mean_absolute_difference_in_changes_between_members_as_percent_of_their_mean_size": 7.7}, "LDA against r²SCAN+rVV10": {"on_each_member's_sign": {"agree": 3, "disagree": 0}, "on_each_pair's_order": {"agree": 3, "disagree": 0}, "mean_difference": -0.367, "mean_absolute_difference_as_percent_of_the_mean_size": 13.7, "mean_absolute_difference_in_changes_between_members_as_percent_of_their_mean_size": 5.8}, "RPBE against r²SCAN+rVV10": {"on_each_member's_sign": {"agree": 3, "disagree": 0}, "on_each_pair's_order": {"agree": 3, "disagree": 0}, "mean_difference": -0.267, "mean_absolute_difference_as_percent_of_the_mean_size": 9.9, "mean_absolute_difference_in_changes_between_members_as_percent_of_their_mean_size": 17.3}, "TASK against r²SCAN+rVV10": {"on_each_member's_sign": {"agree": 3, "disagree": 0}, "on_each_pair's_order": {"agree": 3, "disagree": 0}, "mean_difference": 0.447, "mean_absolute_difference_as_percent_of_the_mean_size": 16.6, "mean_absolute_difference_in_changes_between_members_as_percent_of_their_mean_size": 32.7}}}, {"quantity": "the upward polarisation in the film's middle, as a share of the bulk's at the same strain, after relaxing from the upward state", "methods_and_checks": ["Each is a shorted, periodic stack at 0 K, relaxed in r²SCAN+rVV10 in VASP from one domain, with interfaces that the learned potential PET-MAD proposed. The other methods are single points on that structure. The electrodes are strained onto the film, by amounts and in cells that can differ between members. An alloy is one ordered arrangement. A stack with an electrode of pure Fe, Co or Ni has collinear spin, and any other has no spin, even if it's magnetic. The barriers' changes on switching also miss our mark. Eight are a mean of 0.7 eV (130%) from measured ones, which is worse than guessing no change. SrRuO₃'s screening length on BaTiO₃ is 2.1 and 3.4 times two measured ones. An electrode twice as thick moved two stacks' changes by 0.05 eV (14 and 10%). Faces of nearly the same energy can have very different barriers, and the search can miss a lower one. Between HfO₂, Hf₀.₅Zr₀.₅O₂ and ZrO₂ on one electrode, beyond the usual shift between those films, 30% of the barriers differed by over 0.25 eV (14% of their mean), and the worst by 2.5 eV, which can reverse the change on switching. So such a difference may come from the face that was found, and not from the film or electrode."], "members": [{"member": "HfO₂", "note": "Its cell has 79 Å², with an electrode strained by up to 1%. The film is reconstructed at both faces, which can move a barrier by several tenths of an eV. It has doubts on a distorted electrode.", "r²SCAN+rVV10": 1.27}, {"member": "Hf₀.₅Zr₀.₅O₂", "note": "Its cell has 79 Å², with an electrode strained by up to 1%. The film is reconstructed at the face that the polarisation points towards, which can move a barrier by several tenths of an eV. It has doubts on a distorted electrode.", "r²SCAN+rVV10": 1.26}, {"member": "ZrO₂", "note": "Its cell has 80 Å², with an electrode strained by up to 2%. The film is reconstructed at the face that the polarisation points towards, which can move a barrier by several tenths of an eV. It has doubts on a distorted electrode.", "r²SCAN+rVV10": 1.32}]}, {"quantity": "the top electrode's electron barrier with the polarisation pointing away from it, less that with it pointing towards it, in eV", "methods_and_checks": ["Each is a shorted, periodic stack at 0 K, relaxed in r²SCAN+rVV10 in VASP from one domain, with interfaces that the learned potential PET-MAD proposed. The other methods are single points on that structure. The electrodes are strained onto the film, by amounts and in cells that can differ between members. An alloy is one ordered arrangement. A stack with an electrode of pure Fe, Co or Ni has collinear spin, and any other has no spin, even if it's magnetic. A barrier is the distance from the Fermi level to the film's band edge, extrapolated to its outermost cations along the straight line of the electrostatic potential at its middle's atoms, whose slope is the field. In a polar (001) fluorite that line is fitted with a tail from each face, which falls to 31% a plane, so its field is the one that the middle would have without the faces' distortions. A cubic electrode on a perovskite starts from one registry in both polarities, and otherwise each polarity has its own lowest interfaces. A change in their bonding can outweigh the imperfect screening, and reverse the sign. The barriers' changes on switching also miss our mark. Eight are a mean of 0.7 eV (130%) from measured ones, which is worse than guessing no change. SrRuO₃'s screening length on BaTiO₃ is 2.1 and 3.4 times two measured ones. An electrode twice as thick moved two stacks' changes by 0.05 eV (14 and 10%). Faces of nearly the same energy can have very different barriers, and the search can miss a lower one. Between HfO₂, Hf₀.₅Zr₀.₅O₂ and ZrO₂ on one electrode, beyond the usual shift between those films, 30% of the barriers differed by over 0.25 eV (14% of their mean), and the worst by 2.5 eV, which can reverse the change on switching. So such a difference may come from the face that was found, and not from the film or electrode."], "members": [{"member": "HfO₂", "note": "Its cell has 79 Å², with an electrode strained by up to 1%. The film is reconstructed at both faces, which can move a barrier by several tenths of an eV. It has doubts on a distorted electrode.", "r²SCAN+rVV10": -1.9, "PBEsol": -1.77, "LDA": -1.76, "RPBE": -1.82, "TASK": -2.04}, {"member": "Hf₀.₅Zr₀.₅O₂", "note": "Its cell has 79 Å², with an electrode strained by up to 1%. The film is reconstructed at the face that the polarisation points towards, which can move a barrier by several tenths of an eV. It has doubts on a distorted electrode.", "r²SCAN+rVV10": -1.51, "PBEsol": -1.44, "LDA": -1.44, "RPBE": -1.46, "TASK": -1.59}, {"member": "ZrO₂", "note": "Its cell has 80 Å², with an electrode strained by up to 2%. The film is reconstructed at the face that the polarisation points towards, which can move a barrier by several tenths of an eV. It has doubts on a distorted electrode.", "r²SCAN+rVV10": -1.59, "PBEsol": -1.52, "LDA": -1.53, "RPBE": -1.54, "TASK": -1.69}], "agreement": {"margin": 0.05, "all methods": {"on_each_member's_sign": {"agree": 3, "disagree": 0}, "on_each_pair's_order": {"agree": 3, "disagree": 0}}, "PBEsol against r²SCAN+rVV10": {"on_each_member's_sign": {"agree": 3, "disagree": 0}, "on_each_pair's_order": {"agree": 3, "disagree": 0}, "mean_difference": 0.09, "mean_absolute_difference_as_percent_of_the_mean_size": 5.4, "mean_absolute_difference_in_changes_between_members_as_percent_of_their_mean_size": 15.4}, "LDA against r²SCAN+rVV10": {"on_each_member's_sign": {"agree": 3, "disagree": 0}, "on_each_pair's_order": {"agree": 3, "disagree": 0}, "mean_difference": 0.09, "mean_absolute_difference_as_percent_of_the_mean_size": 5.4, "mean_absolute_difference_in_changes_between_members_as_percent_of_their_mean_size": 20.5}, "RPBE against r²SCAN+rVV10": {"on_each_member's_sign": {"agree": 3, "disagree": 0}, "on_each_pair's_order": {"agree": 3, "disagree": 0}, "mean_difference": 0.06, "mean_absolute_difference_as_percent_of_the_mean_size": 3.6, "mean_absolute_difference_in_changes_between_members_as_percent_of_their_mean_size": 7.7}, "TASK against r²SCAN+rVV10": {"on_each_member's_sign": {"agree": 3, "disagree": 0}, "on_each_pair's_order": {"agree": 3, "disagree": 0}, "mean_difference": -0.107, "mean_absolute_difference_as_percent_of_the_mean_size": 6.4, "mean_absolute_difference_in_changes_between_members_as_percent_of_their_mean_size": 15.4}}}, {"quantity": "the top electrode's effective screening length, in Å", "methods_and_checks": ["Each is a shorted, periodic stack at 0 K, relaxed in r²SCAN+rVV10 in VASP from one domain, with interfaces that the learned potential PET-MAD proposed. The other methods are single points on that structure. The electrodes are strained onto the film, by amounts and in cells that can differ between members. An alloy is one ordered arrangement. A stack with an electrode of pure Fe, Co or Ni has collinear spin, and any other has no spin, even if it's magnetic. A barrier is the distance from the Fermi level to the film's band edge, extrapolated to its outermost cations along the straight line of the electrostatic potential at its middle's atoms, whose slope is the field. In a polar (001) fluorite that line is fitted with a tail from each face, which falls to 31% a plane, so its field is the one that the middle would have without the faces' distortions. The effective screening length is ε₀ times the barrier's change on switching, over the displacement field's. A cubic electrode on a perovskite starts from one registry in both polarities, and otherwise each polarity has its own lowest interfaces. A change in their bonding can outweigh the imperfect screening, and reverse the sign. The barriers' changes on switching also miss our mark. Eight are a mean of 0.7 eV (130%) from measured ones, which is worse than guessing no change. SrRuO₃'s screening length on BaTiO₃ is 2.1 and 3.4 times two measured ones. An electrode twice as thick moved two stacks' changes by 0.05 eV (14 and 10%). Faces of nearly the same energy can have very different barriers, and the search can miss a lower one. Between HfO₂, Hf₀.₅Zr₀.₅O₂ and ZrO₂ on one electrode, beyond the usual shift between those films, 30% of the barriers differed by over 0.25 eV (14% of their mean), and the worst by 2.5 eV, which can reverse the change on switching. So such a difference may come from the face that was found, and not from the film or electrode."], "members": [{"member": "HfO₂", "note": "Its cell has 79 Å², with an electrode strained by up to 1%. The film is reconstructed at both faces, which can move a barrier by several tenths of an eV. It has doubts on a distorted electrode.", "r²SCAN+rVV10": -0.112}, {"member": "Hf₀.₅Zr₀.₅O₂", "note": "Its cell has 79 Å², with an electrode strained by up to 1%. The film is reconstructed at the face that the polarisation points towards, which can move a barrier by several tenths of an eV. It has doubts on a distorted electrode.", "r²SCAN+rVV10": -0.092}, {"member": "ZrO₂", "note": "Its cell has 80 Å², with an electrode strained by up to 2%. The film is reconstructed at the face that the polarisation points towards, which can move a barrier by several tenths of an eV. It has doubts on a distorted electrode.", "r²SCAN+rVV10": -0.093}]}, {"quantity": "the field along the polarisation, in MV/cm", "methods_and_checks": ["Each is a shorted, periodic stack at 0 K, relaxed in r²SCAN+rVV10 in VASP from one domain, with interfaces that the learned potential PET-MAD proposed. The other methods are single points on that structure. The electrodes are strained onto the film, by amounts and in cells that can differ between members. An alloy is one ordered arrangement. A stack with an electrode of pure Fe, Co or Ni has collinear spin, and any other has no spin, even if it's magnetic. A barrier is the distance from the Fermi level to the film's band edge, extrapolated to its outermost cations along the straight line of the electrostatic potential at its middle's atoms, whose slope is the field. In a polar (001) fluorite that line is fitted with a tail from each face, which falls to 31% a plane, so its field is the one that the middle would have without the faces' distortions. A cubic electrode on a perovskite starts from one registry in both polarities, and otherwise each polarity has its own lowest interfaces. A change in their bonding can outweigh the imperfect screening, and reverse the sign. The barriers' changes on switching also miss our mark. Eight are a mean of 0.7 eV (130%) from measured ones, which is worse than guessing no change. SrRuO₃'s screening length on BaTiO₃ is 2.1 and 3.4 times two measured ones. An electrode twice as thick moved two stacks' changes by 0.05 eV (14 and 10%). Faces of nearly the same energy can have very different barriers, and the search can miss a lower one. Between HfO₂, Hf₀.₅Zr₀.₅O₂ and ZrO₂ on one electrode, beyond the usual shift between those films, 30% of the barriers differed by over 0.25 eV (14% of their mean), and the worst by 2.5 eV, which can reverse the change on switching. So such a difference may come from the face that was found, and not from the film or electrode."], "members": [{"member": "HfO₂", "note": "Its cell has 79 Å², with an electrode strained by up to 1%. The film is reconstructed at both faces, which can move a barrier by several tenths of an eV. It has doubts on a distorted electrode.", "r²SCAN+rVV10": 10.95, "PBEsol": 10.21, "LDA": 10.18, "RPBE": 10.54, "TASK": 11.79}, {"member": "Hf₀.₅Zr₀.₅O₂", "note": "Its cell has 79 Å², with an electrode strained by up to 1%. The film is reconstructed at the face that the polarisation points towards, which can move a barrier by several tenths of an eV. It has doubts on a distorted electrode.", "r²SCAN+rVV10": 8.72, "PBEsol": 8.29, "LDA": 8.28, "RPBE": 8.43, "TASK": 9.19}, {"member": "ZrO₂", "note": "Its cell has 80 Å², with an electrode strained by up to 2%. The film is reconstructed at the face that the polarisation points towards, which can move a barrier by several tenths of an eV. It has doubts on a distorted electrode.", "r²SCAN+rVV10": 9.14, "PBEsol": 8.75, "LDA": 8.77, "RPBE": 8.86, "TASK": 9.72}], "agreement": {"margin": 0.3, "all methods": {"on_each_member's_sign": {"agree": 3, "disagree": 0}, "on_each_pair's_order": {"agree": 3, "disagree": 0}}, "PBEsol against r²SCAN+rVV10": {"on_each_member's_sign": {"agree": 3, "disagree": 0}, "on_each_pair's_order": {"agree": 3, "disagree": 0}, "mean_difference": -0.52, "mean_absolute_difference_as_percent_of_the_mean_size": 5.4, "mean_absolute_difference_in_changes_between_members_as_percent_of_their_mean_size": 15.7}, "LDA against r²SCAN+rVV10": {"on_each_member's_sign": {"agree": 3, "disagree": 0}, "on_each_pair's_order": {"agree": 3, "disagree": 0}, "mean_difference": -0.527, "mean_absolute_difference_as_percent_of_the_mean_size": 5.5, "mean_absolute_difference_in_changes_between_members_as_percent_of_their_mean_size": 17.9}, "RPBE against r²SCAN+rVV10": {"on_each_member's_sign": {"agree": 3, "disagree": 0}, "on_each_pair's_order": {"agree": 3, "disagree": 0}, "mean_difference": -0.327, "mean_absolute_difference_as_percent_of_the_mean_size": 3.4, "mean_absolute_difference_in_changes_between_members_as_percent_of_their_mean_size": 5.8}, "TASK against r²SCAN+rVV10": {"on_each_member's_sign": {"agree": 3, "disagree": 0}, "on_each_pair's_order": {"agree": 3, "disagree": 0}, "mean_difference": 0.63, "mean_absolute_difference_as_percent_of_the_mean_size": 6.6, "mean_absolute_difference_in_changes_between_members_as_percent_of_their_mean_size": 16.6}}}]}